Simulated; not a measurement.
{"formula": "Ra2SmBiO6", "space_group": "Fm-3m", "property": "band gap", "method": {"name": "HSE06, without phonons or spin–orbit coupling, but for the values that name the coupling", "program": "our DFT code", "known_error": "In our tests on six semiconductors with 4f electrons in the core, HSE06's gap was narrower than the measured one, mostly an edge of absorption, by 0.35 eV on average and by up to 0.6."}, "notes": ["Real 4f levels can lie within the gap, and absorb light below it.", "The remaining notes are on the crystal's structure and ground state.", "Nearly all the compounds of Ra from which the hull is built are copies of like elements' compounds, so a missing competing phase is likelier than usual.", "Sm is calculated as trivalent, with its 4f electrons held in the core, so their moment and levels are left out. Its PAW file is pslibrary's, regenerated with an added f projector that was set by agreement with VASP.", "Sm's empty 4f level may really lie below the conduction band, and narrow the gap.", "The ground state's values with spin–orbit coupling are our DFT code's without it, plus the changes that VASP finds in r²SCAN, since our DFT code can't add it with our PAW files that hold 4f electrons in the core."], "values": {"band_gap_eV": 3.7, "gap_type": "indirect, but nearly direct", "valence_top_at": "Γ", "conduction_bottom_at": "X", "least_direct_gap_eV": 3.72, "least_direct_gap_at": "Γ", "band_gap_with_spin_orbit_eV": 3.72, "least_direct_gap_with_spin_orbit_eV": 3.74}, "structure": {"cell": {"a": 8.783}, "sites": [["Ra", "8c", 0.25, 0.25, 0.25], ["Sm", "4a", 0, 0, 0], ["Bi", "4b", 0.5, 0.5, 0.5], ["O", "24e", 0.2604, 0, 0]], "relaxed_in": "r²SCAN", "starting_structure": "a guess, made by putting other elements into a known structure and scaling its cell"}, "ground_state": {"method": "r²SCAN", "program": "our DFT code", "energy_above_hull_meV_per_atom": 0, "band_gap_eV": 2.66, "band_gap_with_spin_orbit_eV": 2.67, "magnetic_order_without_4f_moments": "none"}, "notes_on_the_results": {"notes": ["The gap with spin–orbit coupling is HSE06's, plus the 0.02 eV that the coupling adds to the gap in VASP's r²SCAN on this structure. That is only an estimate. The least direct gap with it is estimated in the same way. The coupling can't be added in our DFT code, since our PAW files with 4f electrons in the core are only scalar-relativistic."]}, "run_times": {"this_property": ["Our DFT code, HSE06 single point (10 atoms, 4×4×4 k-mesh): 48 s on 16 vCPUs (Intel Xeon)."]}}